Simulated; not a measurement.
{"step": "H in the O vacancy → the vacancy + H on a nearby anion, in a cell of charge +1", "site": "a vacancy of O", "place": "0.3 Å into the amorphous SiO₂ from interface 1, amorphous InGaZnO₄ under amorphous SiO₂", "stack": "amorphous SiO₂ on amorphous InGaZnO₄", "series": ["the reactions of one O vacancy (at O207, a vacancy of O) in a stack of amorphous SiO₂ on amorphous InGaZnO₄, by the reagent", "the step H in the O vacancy → the vacancy + H on a nearby anion, in a cell of charge +1, at the O vacancy of amorphous SiO₂ in a stack of amorphous SiO₂ on amorphous InGaZnO₄, by its depth at interface 1, amorphous InGaZnO₄ under amorphous SiO₂"], "model": "The clean cell has 245 atoms and is 11.0 × 11.0 Å in the plane. It repeats 14 Å of amorphous InGaZnO₄ and 12 Å of amorphous SiO₂, with no vacuum. The periodic stack has 14 Å of amorphous InGaZnO₄ and 12 Å of amorphous SiO₂, with two abrupt interfaces and no hydrogen. Both glasses were melted and quenched together, with walls to keep their cations from mixing, on the learned potential NEP89, and then annealed on the learned potential PET-MAD, while a restraint kept the layers from polarising along the normal. This one was chosen from 8 that r²SCAN relaxed, by their energies, gaps, built-in fields and odd coordinations. r²SCAN aged it by keeping whichever of 644 local disturbances lowered it, and relaxed its atoms and its period at a fixed area. The disorder of so small a cell leaves a built-in field of about 0.6 V/nm in the amorphous SiO₂, in r²SCAN. It is one model of many possible local structures.", "method": "Plane-wave PAW DFT in our DFT code, with waves that fade out about a cutoff of 510 eV and end at 561, the one k-point (¼, ¼, ¼) and 0.01 eV of Gaussian smearing. A model of springs sketched routes for this step, with its possible partners and the sides from which they meet. A learned potential followed those, and proposed 4 routes. The meta-GGA r²SCAN took a single point at each one's top, and relaxed the ends of the lowest 3, with all atoms free in a fixed lattice. It ran a climbing-image nudged elastic band of five inner images on 2 of them, and the one with about the lowest top is given, with a preference for the named bonds and for low ends. The screened hybrid HSE06 then relaxed that route's ends and band again. The values in the double range-separated hybrid HISS are single points on HSE06's structures. A charge's periodic images are removed by this study's own solution of Komsa and Pasquarello's model for layered dielectrics. A band edge is the bulk's in the same functional, lined up by the potential in its layer. Every functional's start, top and end were solved with a search for lower electronic states. This is one step at one site of one model, and another mechanism can be lower. The energies have no vibrations, tunnelling or temperature.", "known_errors": "Against 10 measured activation energies of H₂'s reaction with dangling bonds and of the H's loss, with zero-point terms, HSE06 was 0.35 eV off on average (16% of their size). That missed our marks, but beat predicting no change between like cases. The others' mean misses were: HISS 0.36 eV (17%), r²SCAN 0.39 eV (18%). At the Si and Ge of a channel, its barriers counted from H₂ in the gas were on average 0.33 eV too low (21%), and its energies to free an H atom 0.48 eV too high (18%). Some of the measured barriers count from H₂ dissolved in the oxide, which could move that first error by 0.1 eV (6%) either way. Those are all in Si, SiGe, SiC or SiO₂, and no other material's, passivant's or step's energy was checked. In 162 cases drawn at random, a wider search from another seed found a top over 0.1 eV lower in r²SCAN for 11, by up to 1.05 eV (65% of its barrier). In 124 cases, VASP's r²SCAN barrier on the same structures differed by 0.01 eV on average (0.9%).", "notes": ["In r²SCAN an atom over 5 Å away moves by over 0.4 Å between the ends, so the energies may include a change in the stack itself.", "The two paths differ in whether Ga4–O79 and Ga18–O188 change, so some of the functionals' spread may come from that."], "conventions": "The reaction energy is the end's less the start's. Each is this route's own local minimum, with the reactants or the products side by side, and their lowest form can lie well under it. Atoms keep their numbers in the clean stack, but for added ones and the site's own H, which follow those, and z runs across the layers. Each near atom is given in one periodic image, so a bond may cross the cell's edge. An IAO charge is an atom's charge in our DFT code's intrinsic atomic orbitals. This thin cell's gap is wider than the bulk's, so it can hold a carrier on atoms that it would leave in a thick layer.", "bonds_in_HSE06": {"broken": ["Ga7–O68", "In28–O196", "In37–O188", "Zn53–H246", "Si151–H246"], "formed": ["Ga19–O83", "In37–O130", "Zn52–O188", "Zn53–Si151", "O196–H246"]}, "barrier_eV": {"HSE06": 1.82, "HISS": 2.06, "r²SCAN": 1.87}, "reverse_barrier_eV": {"HSE06": 1.31, "HISS": 1.38, "r²SCAN": 1.38}, "reaction_energy_eV": {"HSE06": 0.51, "HISS": 0.68, "r²SCAN": 0.49}, "agreement_of_the_functionals": {"spread_of_the_barrier": "0.24 eV, or 13% of HSE06's barrier", "all_give_the_reaction_energy_one_sign": true}, "paths": {"HSE06": {"distance_along_it_angstrom": [0.0, 0.98, 2.03, 3.25, 4.5, 5.89, 7.15], "uncorrected_energy_eV": [0.0, 0.13, 1.85, 1.65, 1.1, 0.6, 0.52], "lengths_angstrom": {"Ga7–O68": [2.24, 2.34, 2.37, 2.6, 2.63, 2.59, 2.64], "Ga19–O83": [3.11, 3.02, 2.93, 2.64, 2.59, 2.57, 2.25], "In28–O196": [2.15, 2.09, 2.11, 2.23, 2.37, 3.37, 3.69], "In28–H246": [2.85, 2.88, 2.53, 2.38, 2.42, 3.08, 3.33], "In37–O130": [2.83, 2.73, 2.62, 2.48, 2.5, 2.41, 2.16], "In37–O188": [2.1, 2.1, 2.12, 2.18, 2.18, 2.26, 2.72], "Zn52–O188": [3.1, 3.16, 3.2, 3.1, 3.07, 2.83, 2.18], "Zn53–Si151": [3.01, 2.99, 2.64, 2.41, 2.39, 2.4, 2.39], "Zn53–H246": [1.9, 1.87, 1.88, 2.41, 3.34, 3.56, 3.53], "Si151–H246": [1.53, 1.5, 1.94, 2.69, 3.8, 4.24, 4.26], "O196–H246": [2.77, 2.34, 1.2, 0.97, 0.99, 0.99, 0.99]}}, "r²SCAN": {"distance_along_it_angstrom": [0.0, 1.07, 2.02, 3.21, 4.64, 5.95, 7.39], "uncorrected_energy_eV": [0.0, 0.25, 1.9, 1.74, 1.03, 0.61, 0.52], "lengths_angstrom": {"Ga4–O79": [2.13, 2.16, 2.18, 2.22, 2.22, 2.19, 2.67], "Ga7–O68": [2.19, 2.22, 2.24, 2.4, 2.44, 2.49, 2.64], "Ga18–O188": [3.22, 3.19, 3.07, 2.77, 2.75, 2.5, 2.21], "Ga19–O83": [3.07, 2.99, 2.91, 2.64, 2.57, 2.47, 2.16], "In28–O196": [2.15, 2.1, 2.12, 2.24, 2.48, 3.4, 3.67], "In28–H246": [2.85, 2.86, 2.52, 2.36, 2.46, 3.09, 3.29], "In37–O130": [2.68, 2.57, 2.51, 2.38, 2.4, 2.28, 2.14], "In37–O188": [2.14, 2.14, 2.16, 2.22, 2.22, 2.38, 2.88], "Zn52–O188": [3.0, 3.1, 3.13, 3.02, 2.97, 2.54, 2.13], "Zn53–Si151": [3.0, 2.94, 2.62, 2.41, 2.39, 2.4, 2.4], "Zn53–H246": [1.87, 1.85, 1.87, 2.36, 3.37, 3.53, 3.5], "Si151–H246": [1.53, 1.5, 1.97, 2.7, 3.94, 4.26, 4.28], "O196–H246": [2.8, 2.26, 1.2, 0.98, 1.0, 0.99, 0.99]}}}, "hydrogen's_vibrations_in_r²SCAN": {"moving_atoms_with_all_others_held": ["H246"], "harmonic_modes_per_cm": {"start": [876, 1043, 1901], "top": ["1036i", 1235, 1317], "end": [809, 1243, 3167]}, "zero_point_energy_to_add_eV": {"barrier": {"H": -0.079, "D": -0.056}, "reverse_barrier": {"H": -0.165, "D": -0.117}, "reaction_energy": {"H": 0.087, "D": 0.061}}}, "rates": {"about": "Estimates as (kT/h) exp(−barrier/kT), with any zero-point term above, and with no entropy or tunnelling. They are for atoms that already lie as at that end, so the supply of a reactant isn't in them. A barrier under 0.15 eV has none, nor has a path with no top between its ends, or an end that is held or that lies over a dip. The isotope ratio is from the harmonic partition functions of the modes above. An error of 0.1 eV is a factor of 18 at 125 °C, and of 6 at 400 °C.", "forward at 125 °C": {"log10_per_second": {"HSE06": -9.1, "HISS": -12.2, "r²SCAN": -9.8}, "spread_in_decades": 3.1, "rate_over_that_with_D_for_every_moving_H": 2.1}, "forward at 400 °C": {"log10_per_second": {"HSE06": 0.1, "HISS": -1.7, "r²SCAN": -0.3}, "spread_in_decades": 1.8, "rate_over_that_with_D_for_every_moving_H": 1.7}, "reverse at 125 °C": {"log10_per_second": {"HSE06": -1.6, "HISS": -2.5, "r²SCAN": -2.5}, "spread_in_decades": 0.9, "rate_over_that_with_D_for_every_moving_H": 4.3}, "reverse at 400 °C": {"log10_per_second": {"HSE06": 4.6, "HISS": 4.1, "r²SCAN": 4.1}, "spread_in_decades": 0.5, "rate_over_that_with_D_for_every_moving_H": 2.5}}, "electrons_in_HSE06": {"gap of amorphous InGaZnO₄, eV": 2.62, "start": {"iao_charges": {"H246": -0.31, "Si151": 1.61, "Zn53": 1.52, "In28": 1.28, "O196": -0.87}}, "top": {"iao_charges": {"H246": 0.11, "Si151": 1.17, "Zn53": 1.47, "In28": 1.3, "O196": -0.85}, "localised orbitals over the valence edge of amorphous InGaZnO₄": [{"eV": 1.47, "spin": "both", "filling": 1.0, "largest_shares": {"H246": 0.2, "Si151": 0.19, "O196": 0.17, "Zn53": 0.09}}]}, "end": {"iao_charges": {"H246": 0.37, "Si151": 1.14, "Zn53": 1.21, "In28": 1.27, "O196": -0.79}, "localised orbitals over the valence edge of amorphous InGaZnO₄": [{"eV": 1.06, "spin": "both", "filling": 1.0, "largest_shares": {"Zn53": 0.28, "Si151": 0.24, "O184": 0.08, "O83": 0.08}}, {"eV": 4.45, "spin": "both", "filling": 0.0, "largest_shares": {"In28": 0.19, "O131": 0.06, "O223": 0.05, "O136": 0.04}}]}}, "ends_in_HSE06": {"start": [{"atom": "H246", "bonds_angstrom": {"Si151": 1.528, "Zn53": 1.904}, "bond_angles_degrees": [122.3]}, {"atom": "Si151", "bonds_angstrom": {"H246": 1.528, "O230": 1.602, "O244": 1.604, "O184": 1.609}, "bond_angles_degrees": [103.6, 103.8, 109.8, 110.8, 111.3, 116.6]}, {"atom": "Zn53", "bonds_angstrom": {"H246": 1.904, "O83": 1.912, "O243": 1.95, "O85": 1.986}, "bond_angles_degrees": [86.3, 92.0, 92.3, 102.1, 136.3, 160.9]}, {"atom": "In28", "bonds_angstrom": {"O131": 1.978, "O196": 2.147, "O136": 2.193, "O223": 2.193, "O127": 2.243}}, {"atom": "O196", "bonds_angstrom": {"Ga18": 1.864, "In28": 2.147, "In26": 2.337}, "bond_angles_degrees": [99.3, 117.0, 129.7]}], "end": [{"atom": "H246", "bonds_angstrom": {"O196": 0.986}}, {"atom": "Si151", "bonds_angstrom": {"O230": 1.62, "O244": 1.647, "O184": 1.655, "Zn53": 2.39}, "bond_angles_degrees": [97.6, 100.5, 104.7, 106.6, 112.1, 132.4]}, {"atom": "Zn53", "bonds_angstrom": {"O85": 2.019, "O243": 2.133, "O83": 2.157, "Si151": 2.39}, "bond_angles_degrees": [78.1, 80.7, 89.2, 101.3, 124.5, 165.6]}, {"atom": "In28", "bonds_angstrom": {"O131": 1.946, "O223": 2.066, "O127": 2.121, "O136": 2.167}, "bond_angles_degrees": [72.4, 97.3, 97.8, 112.7, 124.4, 134.8]}, {"atom": "O196", "bonds_angstrom": {"H246": 0.986, "Ga18": 1.913, "In26": 2.187}, "bond_angles_degrees": [98.1, 100.8, 151.3]}]}, "near_atoms_in_HSE06_angstrom": {"start": {"H246": [-0.34, 0.41, 0.5], "O196": [1.32, -0.51, -1.51], "Zn53": [-0.21, 1.5, -1.06], "Si151": [-1.64, 0.28, 1.3], "Ga18": [-0.31, -1.39, -1.74], "In28": [2.44, -0.15, 0.28], "O64": [-1.05, -2.19, -0.2], "O83": [-1.15, 0.21, -2.11], "O230": [-1.27, -0.74, 2.47], "O184": [-2.84, -0.15, 0.32], "O131": [1.87, -0.33, 2.16], "O244": [-1.88, 1.76, 1.87], "O223": [2.38, 1.96, -0.3], "O243": [-0.67, 3.11, -0.06], "O212": [1.36, -3.17, -0.01], "Si165": [-0.15, -3.42, 0.46], "Si174": [-1.23, 3.18, 1.45], "Zn41": [2.37, 2.07, -2.27], "Zn52": [-3.05, -2.08, 0.09], "O136": [3.74, -1.4, -0.97], "O70": [-0.67, -2.86, -2.8], "Si167": [2.38, -1.3, 3.34], "O226": [3.05, 0.79, -3.54], "Ga19": [-0.24, 2.43, -4.1], "O188": [-3.35, -1.44, -2.94], "In26": [3.07, -1.13, -2.94], "O127": [4.6, 0.22, 0.79], "Si157": [5.12, -0.84, -0.33], "In22": [2.68, -4.31, -1.09], "In37": [-2.67, -3.43, -2.86], "O220": [2.77, -3.13, -3.1], "Zn50": [0.85, -3.64, -3.8], "O130": [-1.97, 4.95, -2.05], "Ga7": [-1.02, 4.38, -6.27], "O68": [-2.45, 4.71, -7.97]}, "top, those over 0.1 Å from the start": {"H246": [0.0, 0.0, 0.0], "O196": [0.84, -0.36, -0.78], "Zn53": [-0.46, 1.52, -1.0], "Si151": [-1.58, 0.34, 1.07], "Ga18": [-0.47, -1.39, -1.72], "In28": [2.49, 0.02, 0.48], "O64": [-1.21, -2.28, -0.25], "O83": [-1.18, 0.21, -2.32], "O230": [-1.24, -0.69, 2.3], "O184": [-2.95, -0.14, 0.25], "O131": [1.91, -0.2, 2.36], "O223": [2.45, 2.02, -0.26], "O243": [-0.73, 3.23, -0.08], "O212": [1.28, -3.17, -0.11], "Zn52": [-3.2, -2.08, 0.21], "O136": [3.56, -1.17, -1.02], "Si167": [2.41, -1.26, 3.44], "O226": [2.97, 0.76, -3.5], "In26": [3.32, -1.18, -3.11], "Si157": [5.02, -0.78, -0.41], "In37": [-2.66, -3.53, -2.77], "O130": [-2.04, 5.02, -2.08]}, "end, those over 0.1 Å from the start": {"H246": [1.25, -1.78, -1.43], "O196": [1.08, -1.2, -2.21], "Zn53": [-0.22, 1.36, -0.81], "Si151": [-1.55, 0.4, 0.93], "Ga18": [-0.81, -1.4, -2.39], "In28": [2.73, 0.24, 0.76], "O64": [-1.13, -2.13, -0.66], "O83": [-1.08, 0.44, -2.56], "O230": [-1.2, -0.63, 2.13], "O184": [-2.87, -0.08, 0.06], "O131": [1.88, -0.21, 2.45], "O244": [-1.97, 1.8, 1.69], "O223": [2.52, 2.05, -0.21], "O243": [-0.74, 3.3, -0.09], "O212": [1.32, -3.03, -0.25], "Si165": [-0.23, -3.26, 0.13], "Zn41": [2.44, 2.03, -2.18], "Zn52": [-3.18, -1.94, -0.64], "O136": [3.5, -0.9, -0.91], "O70": [-0.86, -3.07, -3.21], "Si167": [2.47, -1.26, 3.52], "Ga19": [-0.26, 2.12, -3.83], "O188": [-3.1, -1.4, -2.75], "In26": [3.1, -1.19, -3.04], "O127": [4.85, 0.26, 0.89], "Si157": [5.07, -0.67, -0.45], "In37": [-2.6, -4.06, -2.96], "O220": [2.89, -3.21, -3.1], "O130": [-2.02, 5.02, -2.15], "Ga7": [-0.9, 4.24, -6.01], "O68": [-2.58, 4.73, -7.99]}}, "other_routes_in_r²SCAN": ["Its top lies 0.04 eV over the given one's."], "run_times": ["r²SCAN relaxation in our DFT code (245 atoms): 102 s on 16 vCPUs (AMD EPYC).", "r²SCAN single point with a search for lower states in our DFT code, 4 runs (245 atoms): 126 to 213 s each on 16 vCPUs (AMD EPYC, Intel Xeon).", "sketches of the reaction's routes from a model of springs: 3 s on 2 vCPUs (AMD EPYC).", "searches for saddles and their ends with a learned potential, and not DFT (245 atoms): 32 s on one shared H100.", "r²SCAN single point in our DFT code, 4 runs (245 atoms): 37 to 45 s each on 16 vCPUs (AMD EPYC).", "r²SCAN relaxation of a reaction's end in our DFT code, 6 runs (245 atoms): 70 to 121 s each on 16 vCPUs (AMD EPYC).", "r²SCAN elastic band in our DFT code, 2 runs (245 atoms): 636 to 807 s each on 16 vCPUs (AMD EPYC).", "HSE06 relaxation in our DFT code (245 atoms): 22 s on one H200.", "HSE06 single point with a search for lower states in our DFT code, 2 runs (245 atoms): 38 to 39 s each on one H200.", "HSE06 relaxation of a reaction's end in our DFT code, 2 runs (245 atoms): 17 to 20 s each on one H200.", "HSE06 elastic band in our DFT code (245 atoms): 105 s on one H100.", "HSE06 single point with a search for lower states in our DFT code, 2 runs (245 atoms): 37 to 39 s each on one H100.", "HISS single point with a search for lower states in our DFT code, 3 runs (245 atoms): 49 to 61 s each on one H200.", "HISS single point with a search for lower states in our DFT code (245 atoms): 74 s on one H100.", "r²SCAN displacements of hydrogen in our DFT code, 3 runs (245 atoms): 134 to 189 s each on 16 vCPUs (AMD EPYC)."]}